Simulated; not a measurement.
{"formula": "LiCo(SO4)F", "space_group": "P-1", "property": "dielectric response", "method": {"name": "r²SCAN+U (U = 2.3 eV on Co) finite displacements for the vibrations and the Born charges, by forces and Berry phases, and HSE06 perturbation theory for the electronic permittivity, at 0 K, in its magnetic order", "program": "dft", "known_error": "In our tests of this method on magnetic insulators in which HSE06 gave a value, most of them with a U, the electronic permittivity was typically 5% from the measured one (12 crystals, whose mean errors reached 10%), and the static one typically 7% (15, many measured at room temperature, whose mean errors reached 21%)."}, "notes": ["Perturbation theory here doesn't take r²SCAN with spin, so the electronic permittivity is HSE06's, on the same structure.", "The indices and the reflectance, at normal incidence, hold well below the gap and above the vibrations, and the polarisability is by Clausius and Mossotti's relation. A single permittivity is a mean over directions, and the single index and the reflectance follow from the mean electronic permittivity. The principal indices are listed lowest first, and the birefringence is their spread.", "Tensors have x along a and y in the plane of a and b, and a Born tensor is that of the atom at its site's listed position, with a row for each direction of the field. An element's sites are numbered in the structure's order.", "The listed frequencies are harmonic, at Γ and transverse, with each degenerate set given once. Stability away from Γ wasn't calculated.", "The remaining notes are on the crystal's structure and ground state.", "In our tests on oxides, the gap in r²SCAN with a U missed measured ones by 0.5 eV on average, and was about as often too wide as too narrow.", "r²SCAN+U can choose the wrong magnetic order, or give one to a crystal that really has none."], "structure": {"cell": {"a": 5.163, "b": 5.433, "c": 7.217, "alpha": 106.47, "beta": 108.25, "gamma": 99.05}, "sites": [["Li", "2i", 0.281, 0.6485, 0.3049], ["Co", "1a", 0, 0, 0], ["Co", "1b", 0, 0, 0.5], ["S", "2i", 0.3231, 0.6441, 0.7525], ["O", "2i", 0.088, 0.646, 0.8292], ["O", "2i", 0.2861, 0.7824, 0.5995], ["O", "2i", 0.3208, 0.3643, 0.6456], ["O", "2i", 0.4027, 0.2314, 0.0729], ["F", "2i", 0.1296, 0.918, 0.2604]], "relaxed_in": "r²SCAN+U (U = 2.3 eV on Co)", "starting_structure": "a calculated one from the Materials Project"}, "values": {"static_permittivity": 6.54, "electronic_permittivity": 2.55, "ionic_permittivity": 4.0, "refractive_index": 1.6, "principal_refractive_indices": [1.573, 1.601, 1.612], "birefringence": 0.039, "reflectance_below_the_gap": 0.053, "electronic_polarisability_Å3_per_formula_unit": 7.2, "static_permittivity_tensor": [[5.8, -0.05, -0.29], [-0.05, 6.73, 0.97], [-0.29, 0.97, 7.09]], "electronic_permittivity_tensor": [[2.54, -0.02, 0.03], [-0.02, 2.56, 0.05], [0.03, 0.05, 2.54]], "born_charges_e": [{"site": "Li", "mean": 1.13, "tensor": [[1.27, -0.01, -0.01], [-0.07, 1.07, -0.03], [-0.08, -0.03, 1.04]]}, {"site": "Co1", "mean": 2.36, "tensor": [[2.52, 0.06, -0.17], [0.12, 2.08, -0.06], [0.25, 0.21, 2.46]]}, {"site": "Co2", "mean": 2.35, "tensor": [[1.91, -0.12, -0.05], [0.06, 2.77, 0.11], [0.11, 0.05, 2.37]]}, {"site": "S", "mean": 3.66, "tensor": [[3.62, 0, 0.58], [-0.25, 3.6, 0.2], [-0.14, 0, 3.74]]}, {"site": "O1", "mean": -1.48, "tensor": [[-2.18, -0.01, 0.41], [0.04, -1.06, -0.15], [0.52, -0.14, -1.2]]}, {"site": "O2", "mean": -1.49, "tensor": [[-1.05, 0.22, -0.19], [0.22, -1.8, 0.68], [-0.07, 0.72, -1.64]]}, {"site": "O3", "mean": -1.55, "tensor": [[-1.19, 0.14, -0.03], [0.27, -2.17, -0.69], [0.1, -0.65, -1.29]]}, {"site": "O4", "mean": -1.48, "tensor": [[-1.77, -0.32, -0.86], [-0.29, -1.05, -0.33], [-0.71, -0.3, -1.63]]}, {"site": "F", "mean": -1.13, "tensor": [[-0.92, 0.01, 0.22], [-0.01, -1.01, 0.3], [0.2, 0.28, -1.44]]}], "infrared_active_frequencies_cm-1": [99, 134, 160, 174, 187, 208, 214, 242, 261, 285, 286, 336, 381, 452, 463, 491, 526, 612, 615, 640, 991, 1077, 1098, 1145], "permittivity_that_each_adds": [0.35, 0.13, 0.13, 0.19, 0.55, 0.37, 0.15, 0.14, 0.24, 0.12, 0.19, 0.41, 0.05, 0.21, 0.03, 0.03, 0.2, 0.02, 0.05, 0.02, 0.01, 0.15, 0.11, 0.14], "other_optical_frequencies_cm-1": [86, 133, 166, 195, 206, 225, 233, 261, 301, 357, 424, 446, 471, 520, 617, 634, 644, 993, 1047, 1097, 1174], "highest_polar_longitudinal_frequency_cm-1": 1245}, "ground_state": {"method": "r²SCAN+U", "program": "dft", "energy_above_hull_meV_per_atom": 6, "magnetic_order": "antiferromagnetic"}, "notes_on_the_results": {"notes": ["Of the 4.00 that the ions add to the mean permittivity, 0.55 comes from the vibration at 187 cm⁻¹ (kinetic energy 51% Co, 29% F and 19% O), 0.41 from that at 336 cm⁻¹ (56% Li, 26% Co and 13% O) and 0.37 from that at 208 cm⁻¹ (54% Co, 19% F and 16% O). The lowest vibration that adds 0.1 or more is at 99 cm⁻¹ (66% O and 24% Co), and adds 0.35. The polar vibrations' mean frequency, weighted by what each adds and taken over inverse squares, is 202 cm⁻¹.", "The lowest optical vibration's kinetic energy is 73% O, 14% S and 12% F, and the highest one's 56% O and 43% S.", "The structure's symmetry forbids piezoelectricity.", "For comparison, the crystal was relaxed again and calculated wholly in PBEsol, with a U of 3.32 eV on Co. Its volume there is the same. Its gap on the k-mesh is then 3.05 eV. That gives a mean electronic permittivity of 2.84 and a static one of 7.22, with the lowest vibration at 80 cm⁻¹. That relaxation, and any run in PBEsol with phonons or Berry phases, count in this record's times, but not in its values."]}, "run_times": {"this_property": ["r²SCAN+U finite-difference Γ-point phonons with their ground state (32 atoms, 36 k-points, spin-polarised): 33 min on 16 vCPUs (AMD EPYC).", "r²SCAN+U single point with Berry-phase polarisation, 49 runs (32 atoms, 48 k-points, spin-polarised): 21 to 50 s each on 16 vCPUs, summing to 33 min.", "HSE06 single point (32 atoms, 8 k-points, spin-polarised): 8.0 min on 16 vCPUs (AMD EPYC).", "HSE06 DFPT permittivity and Born charges with their ground state (32 atoms, 8 k-points, further k-points of its own for the field's response, spin-polarised): 4.3 min on 32 vCPUs (AMD EPYC).", "PBEsol+U single point, 3 runs (32 atoms, spin-polarised): from 16 s (36 k-points) to 37 s (120 k-points) on 16 vCPUs (AMD EPYC), summing to 72 s.", "PBEsol+U search for the lowest filling of the orbitals (32 atoms, 8 k-points, spin-polarised, light settings): 88 s on 4 vCPUs (AMD EPYC).", "PBEsol+U relaxation (32 atoms, 36 k-points, spin-polarised, 6 steps): 30 s on 16 vCPUs (AMD EPYC).", "PBEsol+U single point with band energies, 3 runs (32 atoms, 120 k-points, spin-polarised): from 27 s (bands at 15 k-points) to 63 s (bands at 131 k-points) on 16 vCPUs (AMD EPYC), summing to 2.3 min.", "PBEsol+U DFPT Γ-point phonons, permittivity and Born charges with their ground state (32 atoms, 36 k-points, spin-polarised): 2.0 h on 16 vCPUs (AMD EPYC).", "Together these used 55 vCPU-hours."]}}